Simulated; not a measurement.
{"formula": "Au4Zn5Al", "space_group": "C2/m", "property": "optical response and colour of a metal", "method": {"name": "r²SCAN", "program": "dft", "known_error": "In our tests on 21 metals, its reflectance near 633 nm missed the measured one by 4 percentage points in the median, but by 19 to 28 in copper, TiN and AuAl₂, and in an earlier test by 38 in VN."}, "notes": ["The spectrum is that of independent particles, without local fields or spin–orbit coupling. The free electrons' damping isn't calculated, but taken as 0.1 eV. The transitions between bands are smeared by 0.1 eV, and their lifetimes, which would smooth peaks and dips, are left out.", "A reflectance is a flat surface's at normal incidence, and the colour is that of its mirror reflection in daylight. They and ε are means over polarisations. The film is free-standing and has that mean ε, and the sunlight is AM1.5G. The sphere is far smaller than the wavelength, and a value for a range is a mean over photon energy.", "r²SCAN puts the filled d bands of Au too high, so any transitions from them begin too low, in a true metal by some tenths of an eV.", "The lowest plasmon is taken as the first energy at which ε₁ rises through zero with an ε₂ under 2, or under 5 if that zero is sharp. The strongest peak of energy loss can lie far higher. Over 8 eV ε₁ often grazes zero, so the plasmon can be many eV wide, and another zero could have counted. Its energy hasn't been tested against measurement."], "structure": {"cell": {"a": 14.711, "b": 4.147, "c": 5.558, "beta": 113.78}, "sites": [["Au", "4i", 0.1935, 0, 0.7983], ["Au", "4i", 0.4085, 0, 0.6292], ["Zn", "2a", 0, 0, 0], ["Zn", "4i", 0.2052, 0, 0.3105], ["Zn", "4i", 0.3958, 0, 0.0937], ["Al", "2c", 0, 0, 0.5]], "relaxed_in": "r²SCAN", "starting_structure": "a calculated one from the Alexandria database"}, "values": {"unscreened_plasma_energy_of_free_electrons_eV": 7.78, "least_unscreened_plasma_energy_over_polarisations_eV": 6.89, "polarisation_of_plasmon_and_onset": "in the direction in which the crystal conducts best", "lowest_plasmon_eV": 11.73, "interband_onset_eV": null, "reflectance_percent": {"450 nm": 73, "550 nm": 75, "633 nm": 78, "650 nm": 79}, "permittivity_at_633_nm": {"ε1": -22, "ε2": 18}, "interband_ε2": {"0.5 eV": 104, "0.75 eV": 69, "1 eV": 44, "1.25 eV": 33, "1.5 eV": 25, "2 eV": 17, "3 eV": 9.3, "5 eV": 3.2}, "plasmonic_quality_−ε1/ε2_at_633_nm": 1.2, "colour_CIELAB": {"L*": 90, "a*": 1, "b*": 2, "C*": 2}, "sunlight_absorbed_by_an_opaque_piece_percent": 19, "daylight_through_a_10_nm_film_percent": 20, "width_of_hyperbolic_range_eV": 0.0, "absorption_of_a_small_sphere_in_water_um2_per_um3": {"400 to 700 nm": 11, "700 to 1350 nm": 2.0}, "mean_interband_ε2_from_800_to_2500_nm": 51}, "ground_state": {"method": "r²SCAN", "program": "dft", "energy_above_hull_meV_per_atom": 72, "magnetic_order": "none"}, "notes_on_the_results": {"notes": ["The free electrons' plasma energy is 7.78 eV (8.4 at 23° from a, 8.0 along b and 6.9 at 47° from c). The plasmon is given for light polarised in the direction in which the crystal conducts best. That polarisation's ε₁ first rises through zero at 11.19 eV, but with an ε₂ of 2.0 that is too damped to count as a plasmon. With such a loss a zero counts only if its width is under a fifth of its energy, and this one's width is more than that energy. The lowest zero that is sharp, or has little loss, is the plasmon at 11.73 eV.", "For light polarised in the direction in which the crystal conducts best, the ε₂ of the transitions between bands is already over 1 at 0.3 eV, the lowest energy that is looked at, so no onset is given. A clear window, in which it stays under 1 just above the plasmon, is looked for only where the plasmon lies under 5 eV.", "At 633 nm, depending on the polarisation, the reflectance runs from 74 to 82%, a contrast of 7 points by the unrounded values.", "Between 0.5 and 5 eV, a small sphere of it in water absorbs with its most prominent peak at 4.73 eV, where its cross-section for each volume is 161 μm² per μm³ and ε is −3.2 + 2.5i for the polarisation that absorbs most. The sphere's plasmon needs ε₁ near −3.5 and a small ε₂."]}, "run_times": {"this_property": ["r²SCAN single point with independent-particle optics (10 atoms, 384 k-points, 119 bands, k·p interpolation between the k-points): 3.0 min on 4 vCPUs (AMD EPYC)."]}}